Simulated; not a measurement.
{"formula": "Sc6TeSe3S2", "space_group": "C2/m", "property": "plasma frequency and Fermi velocity", "method": {"name": "r²SCAN", "program": "The DFT code and BoltzTraP2 26.3.1", "known_error": "In our tests on 28 metals, its plasma frequencies missed the measured ones by 13% in the median and were mostly too high, most of all in the magnets Fe and FeSn, at 1.7 and 2.6 times the measured."}, "notes": ["BoltzTraP2 interpolated the bands from 1897 irreducible k-points. The sums over the Fermi surface are at 300 K, without spin–orbit coupling. The plasma frequency is Drude's, unscreened. All electrons are taken to have one mean free path λ, which isn't calculated. Correlations that make electrons heavier are left out."], "structure": {"cell": {"a": 16.85, "b": 3.854, "c": 7.746, "beta": 103.75}, "sites": [["Sc", "4i", 0.1729, 0, 0.5685], ["Sc", "4i", 0.1766, 0, 0.1223], ["Sc", "4i", 0.4859, 0, 0.7201], ["Te", "2a", 0, 0, 0], ["Se", "2c", 0, 0, 0.5], ["Se", "4i", 0.3382, 0, 0.1639], ["S", "4i", 0.3298, 0, 0.659]], "relaxed_in": "r²SCAN", "starting_structure": "a calculated one from the Alexandria database"}, "values": {"plasma_frequency_eV": 3.02, "rms_fermi_velocity_1e5_m_per_s": 3.48, "resistivity_times_mean_free_path_1e-16_ohm_m2": 20.8, "lowest_plasma_frequency_eV": 2.32, "highest_plasma_frequency_eV": 3.64, "resistivity_times_mean_free_path_along_best_axis_1e-16_ohm_m2": 15.4, "resistivity_times_mean_free_path_along_worst_axis_1e-16_ohm_m2": 33.2}, "ground_state": {"method": "r²SCAN", "program": "dft", "energy_above_hull_meV_per_atom": 88, "magnetic_order": "none"}, "notes_on_the_results": {"notes": ["The plasma frequency is 3.64 eV along b, 2.96 normal to the bc plane and 2.32 along c, with a root mean square of 3.02. On their own k-mesh, these sums have 0.59 states per eV and atom at the Fermi level.", "The resistivity times λ is 15.4 × 10⁻¹⁶ Ω m² along b, 20.2 normal to the bc plane and 33.2 along c, with a harmonic mean of 20.8."]}, "run_times": {"this_property": ["r²SCAN single point with band energies, 7 runs (12 atoms, 200 k-points): from 14 s (bands at 86 k-points) to 41 s (bands at 1,897 k-points) on 16 vCPUs, summing to 3.3 min.", "BoltzTraP2, band interpolation and Boltzmann transport, 4 runs (12 atoms, 7 bands): from 3 s (86 irreducible k-points) to 20 s (1,897 irreducible k-points) on 4 vCPUs (AMD EPYC), summing to 31 s.", "Together these used 54 vCPU-minutes."]}}